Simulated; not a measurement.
{"formula": "FeGa2(PO4)3", "space_group": "C2", "property": "band gap", "method": {"name": "HSE06, without phonons or spin–orbit coupling", "program": "dft", "known_error": "In our tests on 44 magnetic insulators of 3d metals, HSE06 missed the measured gap, mostly an edge of absorption, by 0.7 eV on average, and was usually too wide."}, "notes": ["Whether the gap is direct is judged in the zone of the magnetic cell, which is twice as large as the crystal's primitive cell and folds its bands.", "Excitations within a partly filled d shell can absorb light far below this gap.", "The remaining notes are on the crystal's structure and ground state.", "r²SCAN+U can choose the wrong magnetic order, or give one to a crystal that really has none."], "values": {"band_gap_eV": 4.52, "gap_type": "direct", "least_direct_gap_eV": 4.52, "sizes_of_the_largest_moments_within_atomic_spheres_μB": {"Fe": 3.9, "O": 0.11}}, "structure": {"cell": {"a": 8.647, "b": 4.902, "c": 11.158, "beta": 90.45}, "sites": [["Fe", "2a", 0, -0.0052, 0], ["Ga", "4c", 0.2304, 0.3174, 0.6643], ["P", "2b", 0, 0.0014, 0.5], ["P", "4c", 0.2273, 0.3177, 0.1705], ["O", "4c", 0.0491, 0.1829, 0.6058], ["O", "4c", 0.0701, 0.2051, 0.13], ["O", "4c", 0.1328, 0.816, 0.4596], ["O", "4c", 0.1599, 0.7906, 0.9345], ["O", "4c", 0.2081, 0.6635, 0.7203], ["O", "4c", 0.2055, 0.6178, 0.2061]], "relaxed_in": "r²SCAN+U (U = 2.5 eV on Fe)", "starting_structure": "a calculated one from the Materials Project"}, "ground_state": {"method": "r²SCAN+U", "program": "dft", "energy_above_hull_meV_per_atom": 6, "band_gap_eV": 3.31, "magnetic_order": "antiferromagnetic"}, "run_times": {"this_property": ["HSE06 single point with band energies (36 atoms, 15 k-points, bands at 6 k-points, spin-polarised): 2.4 min on 16 vCPUs (AMD EPYC)."]}}